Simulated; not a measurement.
{"material": "amorphous SiO₂/largely crystalline HfO₂ with an oxide layer of 75% Pr and 25% Gd", "family": "dipole layers between amorphous silica and largely crystalline hafnia", "design": {"dopant": "Pr", "codopant": "Gd", "share": 25}, "added_cations_1e14_per_cm2": {"Gd": 1.81, "Pr": 5.44}, "method": "Learned potentials made this structure. NEP89 quenched the two films, and PET-MAD relaxed them, and then, with every mass set to 25 u, melted the middle of the stack at 5000 K, held it at 3200 K for 4.5 ps, cooled it to 1400 K in 9 ps and then to 100 K, and relaxed it. r²SCAN in VASP at 420 eV (PAW, Γ point, dipole correction) then relaxed it for up to 12 steps, towards 0.12 eV/Å. Atoms tagged 0 stayed where the potentials put them, and those tagged 2 moved as one body. A threshold shift is the vacuum step of a blank, which is the same stack with a layer of HfO₂, less this stack's. The learned potential is poor for open 4f shells, so it melted Y in place of Gd, and only the DFT relaxation tells the two apart. There Gd is trivalent, with its 4f electrons held in the core, so their levels are left out of the gap. The learned potential is poor for open 4f shells, so it melted La in place of Pr, and only the DFT relaxation tells the two apart. There Pr is trivalent, with its 4f electrons held in the core, so their levels are left out of the gap. Our DFT code has no PAW file of Eu, Gd or Yb with 4f in the core, so VASP calculated these cells. The undoped ones are our DFT code's.", "check_against_measurements": "This method missed its check: for six elements, differences between mean shifts were 0.32 V off, where 0.25 was allowed and predicting no change gives 0.44. That supports a large change's direction, and not its size. The other quantities are unchecked. Measured with Gd alone, in other stacks: about −0.35 V from a cap of unknown dose, though +0.11 V without the gate's silicon overlayer (Caraveo-Frescas et al., Applied Physics Letters, 2012). No measured shift was compared for Pr.", "limits": "There is no silicon channel, gate metal or fixed charge, and the layer was put at the interface by hand. The potentials have no explicit long-range electrostatics. PET-MAD's energies favour large dipoles more than r²SCAN's do, so it probably exaggerates differences between layers. The slab's free faces can set its gap. The melt's height is fixed by an assumed volume for each oxide, which the added thickness mostly repeats.", "note": "This is one small glass. Its step scatters from glass to glass by 0.6 to 1.2 V, depending on the layer, so only the mean of many is a prediction. A state's shares are of its weight inside VASP's PAW spheres, and another division would give other shares.", "caution": "Some of these results are doubtful; see the notes after them.", "zero_of_the_shifts": "The blank only adds HfO₂ to HfO₂, which should shift nothing, yet its vacuum step lies 0.26 ± 0.05 V from that of the stack with no layer, for an unknown cause. So the zero of these shifts is unsure by about that much, and those from the blank were mostly more negative than the measured ones.", "threshold_shift_of_all_cells_V": {"mean": -0.551, "standard_error": 0.065, "cells": 128, "mean_from_the_stack_with_no_layer": -0.287}, "r2SCAN": {"vacuum_step_hafnia_less_silica_eV": -1.62, "slab_gap_eV": 4.228, "highest_filled_state_shares": {"O": 0.95, "Si": 0.02, "Hf": 0.0, "Pr": 0.03, "Gd": 0.0}, "lowest_empty_state_shares": {"O": 0.19, "Si": 0.0, "Hf": 0.7, "Pr": 0.08, "Gd": 0.03}, "threshold_shift_V": -0.307, "largest_force_left_eV_per_angstrom": 0.733, "dopants": {"Gd": {"effective_coordination_number": 4.58, "oxygen_bond_angstrom": 2.239, "share_of_its_oxygens_on_Si": 0.33, "share_of_its_oxygens_on_Hf": 0.67}, "Pr": {"effective_coordination_number": 4.99, "oxygen_bond_angstrom": 2.417, "share_of_its_oxygens_on_Si": 0.52, "share_of_its_oxygens_on_Hf": 0.59}}, "Si_O_Si_bridges": 41, "oxygens_on_one_Si": 14, "O_O_bonds": 0}, "structure_from_the_learned_potentials": {"cell_angstrom": [10.5, 10.5, 29.0], "elements": "O O O O Si O O Si Si Si O O Si O O O O Si Si O O O O O Si Si O Si O O O O O Si Si Si O Si Si Si Si O O O O O O Si O O O O O O O O O O Si Si Si O O Si O O Si O O O Si O O O O O Hf O O Hf O O O O Hf O O O O O O O Hf O Hf O Hf O O Hf O O Hf Hf Hf Hf O Hf Hf O O Hf O O Hf O O O O O O Hf Hf O Hf O O O O O Hf Hf Hf O O Hf O Hf O O Hf O O O O O O O Pr O O Pr Gd Pr Gd O O Pr O O O O Pr Pr", "tags": "10110100000110001001000101100101011111111000110110010101111011101001000121111222212212211111221112221112111221121212212121112112121222221221122211111111111111111111", "positions_angstrom": [[10.133, 5.587, 10.056], [8.428, 9.501, 7.157], [1.27, 2.527, 9.31], [9.966, 5.578, 14.639], [6.46, 1.243, 5.681], [4.164, 6.167, 11.968], [7.334, 5.438, 5.398], [0.918, 10.482, 6.195], [5.293, 10.36, 7.926], [8.407, 6.592, 5.856], [3.147, 2.494, 5.764], [1.482, 7.278, 14.451], [2.769, 6.495, 15.243], [2.041, 4.934, 5.734], [6.105, 4.55, 7.648], [6.341, 0.931, 7.273], [5.182, 10.358, 9.542], [0.314, 2.493, 8.008], [7.405, 8.448, 7.853], [2.132, 9.737, 9.813], [0.814, 1.424, 6.918], [8.409, 8.034, 5.026], [5.873, 8.886, 7.464], [4.691, 5.486, 9.576], [0.693, 5.272, 6.602], [2.38, 10.481, 11.226], [6.008, 1.338, 11.601], [3.574, 0.929, 5.809], [9.287, 2.164, 8.401], [0.911, 0.176, 11.922], [3.861, 0.274, 7.285], [3.522, 9.941, 12.227], [2.281, 0.068, 5.297], [0.75, 9.401, 9.001], [0.386, 5.07, 15.964], [10.344, 7.154, 14.066], [4.168, 6.171, 14.532], [0.777, 6.474, 9.397], [9.058, 1.116, 9.643], [5.738, 2.918, 11.261], [0.032, 1.511, 12.228], [7.872, 6.982, 7.348], [10.147, 10.115, 5.247], [5.003, 0.852, 5.011], [7.518, 1.837, 15.432], [2.232, 6.622, 10.151], [0.218, 3.897, 7.267], [6.377, 10.498, 10.656], [9.34, 1.709, 11.131], [9.927, 5.966, 5.831], [1.153, 6.205, 7.83], [2.952, 1.544, 11.045], [7.592, 0.254, 5.021], [7.969, 6.098, 17.959], [3.555, 4.084, 7.775], [7.58, 0.545, 9.719], [0.233, 6.09, 17.179], [5.28, 2.93, 9.689], [1.984, 2.847, 10.721], [6.264, 4.364, 6.016], [3.453, 5.688, 10.61], [10.149, 10.476, 9.406], [0.156, 7.99, 9.484], [4.898, 4.13, 8.688], [6.742, 4.131, 11.668], [6.743, 2.852, 5.566], [3.355, 4.049, 6.149], [2.787, 4.202, 10.695], [0.94, 9.397, 7.399], [4.732, 4.597, 5.461], [8.635, 9.6, 5.548], [7.58, 8.31, 9.437], [4.527, 9.583, 22.174], [5.365, 6.476, 18.988], [5.942, 4.166, 19.876], [2.946, 4.197, 20.317], [7.309, 2.698, 19.887], [7.296, 0.837, 23.933], [1.998, 9.581, 21.967], [0.756, 2.584, 23.556], [7.295, 7.839, 23.945], [3.409, 2.468, 18.33], [7.295, 4.332, 23.94], [4.852, 4.337, 23.982], [4.079, 1.286, 13.351], [4.852, 7.831, 23.984], [4.531, 2.586, 22.168], [6.726, 6.582, 13.115], [8.565, 0.887, 20.295], [8.505, 4.415, 20.347], [0.705, 0.723, 19.808], [9.577, 8.054, 15.202], [6.0, 2.584, 23.562], [9.774, 9.583, 22.176], [4.503, 0.598, 18.653], [5.404, 1.149, 16.98], [5.808, 2.896, 15.925], [4.853, 0.836, 23.984], [7.246, 6.092, 21.984], [5.999, 9.583, 23.565], [0.412, 0.596, 16.96], [4.181, 2.746, 14.902], [5.474, 5.081, 13.167], [0.75, 6.084, 23.558], [9.752, 1.314, 18.438], [1.82, 9.554, 19.924], [3.243, 0.738, 20.335], [3.412, 7.834, 22.453], [5.995, 6.085, 23.565], [8.364, 10.122, 17.984], [10.408, 3.532, 15.983], [8.659, 7.835, 22.467], [2.41, 0.946, 14.311], [7.245, 9.585, 21.98], [7.249, 6.003, 19.729], [4.529, 6.086, 22.165], [10.108, 4.338, 23.987], [8.201, 2.53, 18.159], [2.049, 7.837, 23.931], [5.594, 9.254, 18.6], [9.775, 6.087, 22.172], [2.009, 2.423, 19.863], [7.349, 9.732, 19.689], [2.961, 9.713, 18.178], [3.415, 4.335, 22.45], [5.38, 0.17, 14.281], [5.305, 4.35, 17.107], [2.002, 2.586, 21.967], [3.255, 8.053, 20.249], [2.049, 4.331, 23.924], [3.962, 7.775, 18.386], [3.417, 0.834, 22.451], [8.663, 4.336, 22.465], [10.108, 0.835, 23.985], [9.778, 2.588, 22.173], [0.754, 9.581, 23.557], [8.051, 7.875, 20.238], [8.666, 0.835, 22.462], [2.048, 0.832, 23.921], [0.52, 3.104, 18.793], [4.315, 4.61, 18.78], [1.999, 6.09, 21.972], [10.106, 7.832, 23.989], [7.251, 2.59, 21.978], [6.059, 1.015, 19.812], [6.551, 9.303, 11.694], [6.764, 4.314, 14.689], [6.369, 8.336, 15.503], [1.982, 2.201, 15.982], [2.885, 6.0, 18.427], [3.021, 7.605, 16.43], [8.34, 6.844, 10.931], [6.893, 10.326, 16.071], [0.727, 8.766, 16.712], [8.803, 3.169, 14.464], [0.966, 2.847, 11.983], [9.867, 7.34, 12.593], [5.183, 8.459, 13.322], [4.613, 3.196, 12.433], [0.683, 8.202, 19.03], [2.009, 5.043, 15.596], [9.927, 1.6, 13.69], [7.533, 6.517, 15.807], [0.835, 5.841, 19.468]]}, "structure_after_r2SCAN": {"cell_angstrom": [10.5, 10.5, 29.0], "elements": "O O O O Si O O Si Si Si O O Si O O O O Si Si O O O O O Si Si O Si O O O O O Si Si Si O Si Si Si Si O O O O O O Si O O O O O O O O O O Si Si Si O O Si O O Si O O O Si O O O O O Hf O O Hf O O O O Hf O O O O O O O Hf O Hf O Hf O O Hf O O Hf Hf Hf Hf O Hf Hf O O Hf O O Hf O O O O O O Hf Hf O Hf O O O O O Hf Hf Hf O O Hf O Hf O O Hf O O O O O O O Pr O O Pr Gd Pr Gd O O Pr O O O O Pr Pr", "tags": "10110100000110001001000101100101011111111000110110010101111011101001000121111222212212211111221112221112111221121212212121112112121222221221122211111111111111111111", "positions_angstrom": [[10.095, 5.634, 10.118], [8.428, 9.501, 7.157], [1.227, 2.504, 9.345], [9.802, 6.13, 14.015], [6.46, 1.243, 5.681], [4.073, 6.144, 11.946], [7.334, 5.438, 5.398], [0.918, 10.482, 6.195], [5.293, 10.36, 7.926], [8.407, 6.592, 5.856], [3.147, 2.494, 5.764], [1.44, 7.692, 14.07], [2.55, 6.841, 15.008], [2.041, 4.934, 5.734], [6.105, 4.55, 7.648], [6.341, 0.931, 7.273], [5.151, 10.368, 9.54], [0.314, 2.493, 8.008], [7.405, 8.448, 7.853], [2.051, 9.737, 9.828], [0.814, 1.424, 6.918], [8.409, 8.034, 5.026], [5.873, 8.886, 7.464], [4.656, 5.494, 9.562], [0.693, 5.272, 6.602], [2.28, 10.478, 11.232], [5.899, 1.278, 11.651], [3.574, 0.929, 5.809], [9.287, 2.164, 8.401], [0.83, 0.198, 11.956], [3.861, 0.274, 7.285], [3.339, 9.928, 12.3], [2.281, 0.068, 5.297], [0.684, 9.404, 8.988], [0.018, 5.424, 15.32], [10.294, 7.722, 13.702], [3.986, 6.395, 14.438], [0.722, 6.489, 9.386], [9.021, 1.141, 9.641], [5.661, 2.856, 11.365], [-0.044, 1.53, 12.251], [7.872, 6.982, 7.348], [10.147, 10.115, 5.247], [5.003, 0.852, 5.011], [7.078, 1.958, 15.143], [2.179, 6.66, 10.138], [0.218, 3.897, 7.267], [6.336, 10.5, 10.66], [9.315, 1.784, 11.114], [9.927, 5.966, 5.831], [1.153, 6.205, 7.83], [2.881, 1.536, 11.089], [7.592, 0.254, 5.021], [7.677, 6.527, 17.934], [3.555, 4.084, 7.775], [7.538, 0.603, 9.765], [-0.421, 6.285, 16.581], [5.337, 3.005, 9.764], [1.932, 2.857, 10.75], [6.264, 4.364, 6.016], [3.39, 5.699, 10.561], [10.096, 10.484, 9.419], [0.072, 7.99, 9.408], [4.898, 4.13, 8.688], [6.835, 3.806, 12.062], [6.743, 2.852, 5.566], [3.355, 4.049, 6.149], [2.715, 4.217, 10.647], [0.94, 9.397, 7.399], [4.732, 4.597, 5.461], [8.635, 9.6, 5.548], [7.55, 8.369, 9.428], [3.786, 10.025, 21.916], [4.778, 6.898, 18.713], [5.32, 4.655, 19.707], [2.379, 4.491, 20.061], [6.613, 3.137, 19.656], [6.555, 1.279, 23.676], [1.257, 10.023, 21.71], [0.015, 3.025, 23.298], [6.555, 8.281, 23.687], [2.581, 2.676, 18.004], [6.555, 4.774, 23.682], [4.112, 4.779, 23.724], [3.733, 1.32, 13.477], [4.111, 8.273, 23.727], [3.79, 3.027, 21.911], [6.618, 6.527, 12.95], [7.878, 1.407, 20.063], [7.835, 4.83, 20.11], [0.004, 1.136, 19.466], [9.591, 8.565, 14.911], [5.26, 3.026, 23.304], [9.033, 10.025, 21.919], [3.854, 1.005, 18.437], [4.934, 1.411, 16.857], [5.561, 3.157, 16.001], [4.113, 1.278, 23.727], [6.506, 6.534, 21.727], [5.258, 10.025, 23.308], [-0.153, 1.227, 16.717], [3.997, 2.893, 14.824], [5.292, 5.119, 13.231], [0.01, 6.526, 23.3], [9.079, 1.762, 18.127], [1.135, 9.959, 19.614], [2.516, 1.147, 20.088], [2.672, 8.276, 22.196], [5.254, 6.526, 23.308], [7.773, 10.587, 17.875], [10.028, 3.901, 15.261], [7.919, 8.277, 22.209], [2.145, 0.896, 14.629], [6.505, 10.027, 21.723], [6.617, 6.441, 19.543], [3.789, 6.528, 21.908], [9.367, 4.779, 23.729], [7.399, 2.957, 17.834], [1.308, 8.279, 23.674], [4.97, 9.648, 18.48], [9.035, 6.529, 21.915], [1.285, 2.841, 19.594], [6.679, 10.203, 19.507], [2.385, 10.116, 17.911], [2.675, 4.777, 22.192], [5.0, 0.124, 14.228], [4.52, 4.458, 17.047], [1.262, 3.028, 21.71], [2.574, 8.533, 20.037], [1.308, 4.773, 23.667], [3.315, 8.177, 18.214], [2.677, 1.276, 22.193], [7.923, 4.778, 22.207], [9.368, 1.277, 23.727], [9.038, 3.029, 21.915], [0.013, 10.023, 23.3], [7.371, 8.328, 20.037], [7.925, 1.277, 22.204], [1.308, 1.274, 23.664], [-0.202, 3.616, 18.556], [3.687, 5.106, 18.656], [1.259, 6.532, 21.714], [9.366, 8.274, 23.731], [6.51, 3.032, 21.721], [5.368, 1.478, 19.628], [6.529, 9.282, 11.67], [6.544, 4.609, 14.867], [6.339, 8.431, 15.238], [1.582, 2.719, 15.812], [2.198, 6.466, 18.251], [2.75, 7.972, 16.186], [8.35, 7.009, 10.967], [6.422, 10.482, 15.949], [0.785, 9.667, 16.068], [8.286, 3.134, 13.881], [0.955, 2.844, 12.063], [9.87, 8.148, 12.25], [5.074, 8.464, 13.186], [4.464, 3.243, 12.414], [0.172, 8.696, 18.435], [1.677, 5.424, 15.287], [9.739, 1.563, 13.666], [7.67, 6.737, 15.585], [-0.215, 6.293, 18.787]]}, "notes_on_the_results": {"known_limit": "Where our DFT code holds a lanthanide's 4f shell in the core, it uses pslibrary's PAW files with an added f projector. That projector was set by agreement with VASP, so a repeat in VASP isn't wholly independent. "}, "run_times": ["melt and quench of 2 cells with the learned potential PET-MAD, 64 runs (164 atoms): 1,934 to 5,823 s each on 4 vCPUs (AMD EPYC, Intel Xeon).", "r²SCAN relaxation in VASP, 128 runs (164 atoms): 898 to 4,539 s each on 16 vCPUs (AMD EPYC, Intel Xeon).", "HSE06 single point in VASP, 4 runs (164 atoms): 1,324 to 2,390 s each on 16 vCPUs (AMD EPYC, Intel Xeon)."]}